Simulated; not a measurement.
{"formula": "GaAlTe3", "space_group": "Cc", "property": "point defect", "of": {"defect": "F on Te's site", "site": ["Te", "4a", 0.3994, 0.083, 0.6456]}, "method": {"name": "HSE06 supercell at one k-point, with the atoms held where r²SCAN+rVV10 left them after a search in PBEsol, and corrected for its size", "program": "VASP 6.6.1, with our DFT code for the band gap and the permittivities, and pydefect 0.10.1 for the correction"}, "notes": ["Charges from +1 to −1 were calculated, in a supercell of 50 atoms whose images lie 11.7 Å apart. There, at one mean-value k-point, away from Γ, VASP relaxed 13 defect structures with PBEsol, and then, with r²SCAN+rVV10, the best at each charge that the defect held. A relaxation stops, often at its first step in the second functional, once it is predicted to gain under 4 meV more in the first or 8 meV in the second, and that gain is counted. One that runs out of steps may have up to 50 meV left. The size correction (after Kumagai and Oba) uses a static permittivity of 10.7 to 13.4 by axis. Of three sites it is on the one that is lowest at a charge of +1, by 0.56 and 0.76 eV in PBEsol. Its other charges were started only there, and on another site its levels may differ.", "Only the nearest neighbours are listed, so longer bonds may be left out.", "The remaining notes are on the crystal's structure and ground state.", "Without spin–orbit coupling, a narrow gap in r²SCAN+rVV10 of a compound of Sb, Te, Hg or Tl can be too wide as well as too narrow.", "With spin–orbit coupling a gap in r²SCAN+rVV10 is usually too narrow, so it needn't be nearer the real one than the gap without."], "structure": {"cell": {"a": 7.243, "b": 12.686, "c": 7.218, "beta": 108.55}, "sites": [["Ga", "4a", 0, 0.2505, 0], ["Al", "4a", 0.0284, 0.0866, 0.5042], ["Te", "4a", 0.3623, 0.4225, 0.6183], ["Te", "4a", 0.3894, 0.2375, 0.1119], ["Te", "4a", 0.3994, 0.083, 0.6456]], "relaxed_in": "r²SCAN+rVV10", "starting_structure": "a calculated one, made by putting other elements into a structure from the Materials Project or the Crystallography Open Database and relaxing it with the learned potential PET-OMat"}, "values": {"host_band_gap_eV": 1.4, "stable_charges": [1, -1], "further_charges_may_be_stable": true, "transition_levels": [{"charges": "+1/-1", "above_valence_band_eV": 0.68, "below_conduction_band_eV": 0.72}]}, "ground_state": {"method": "r²SCAN+rVV10", "program": "our DFT code", "energy_above_hull_meV_per_atom": 2, "magnetic_order": "none"}, "notes_on_the_results": {"notes": ["VASP then ran HSE06 on three of the defect's structures and on the perfect cell, with the atoms held. Those are the states that were stable in r²SCAN or might become so, and the hybrid hasn't tested any other charge. The valence-band top is the perfect cell's highest level, moved by r²SCAN's step from its k-point to the true top, and the gap of 1.4 eV is HSE06's by our DFT code. These values leave out spin–orbit coupling, which narrows the ground state's gap by 0.15 eV.", "As the Fermi level rises through the gap, the defect's charge goes from +1 to −1. (+1/−1) lies 0.68 eV above the valence-band top and 0.72 eV below the conduction-band bottom. It takes more than one electron at once, but there the charge 0 lies 0.07 eV higher, so near that a negative U isn't shown.", "Counting from the valence-band top, the study from r²SCAN+rVV10's energies, in the same gap, has (+1/−1) at 0.63 eV.", "At a charge of +1, it has 1 Al at 1.75 Å and 1 Ga at 2.23 Å, where Te had 1 Al at 2.55 Å and 1 Ga at 2.57 Å, and lies 1.2 Å off the site. At a charge of −1, it has 1 Al at 1.68 Å and 1 Ga at 2.72 Å, where Te had 1 Al at 2.55 Å and 1 Ga at 2.57 Å, and lies 1.2 Å off the site, and one Ga atom has moved 0.7 Å towards the defect's site."], "on_the_method": {"known_error": "Twenty donors' levels were 0.13 eV from measured ones on average, but the eight deeper than 0.1 eV were 0.3 off and the worst 1.2."}}, "run_times": {"this_property": ["Our DFT code, r²SCAN single point, 2 runs (10 atoms): 13 s (36 k-points) and 28 s (5×5×5 k-mesh) on 4 vCPUs.", "Our DFT code, r²SCAN single point with band energies (10 atoms, 36 k-points, bands at 79 k-points): 13 s on 16 vCPUs (AMD EPYC).", "Our DFT code, r²SCAN single point with band energies, 3 runs (10 atoms, 36 k-points): from 18 s (bands at 10 k-points) to 29 s (bands at 45 k-points) on 4 vCPUs (AMD EPYC), summing to 69 s.", "Our DFT code, HSE06 single point with band energies (10 atoms, 60 k-points, bands at 4 k-points): 3.8 min on 16 vCPUs (Intel Xeon).", "Our DFT code, r²SCAN single point with band energies (10 atoms, 4×4×4 k-mesh, bands at 4 k-points): 19 s on 4 vCPUs (Intel Xeon).", "Our DFT code, r²SCAN DFPT Γ-point phonons, permittivity and Born charges with their ground state (10 atoms, 80 k-points, 7×7×7 k-mesh for the density and further k-points of its own for the field's response): 6.0 min on 16 vCPUs (Intel Xeon).", "pydefect, finite-size charge corrections, 14 runs: 1 to 3 s each on 4 vCPUs, summing to 29 s.", "Its runs, timed or not, include those on the perfect crystal, and the semilocal search for the defect's structures."]}}